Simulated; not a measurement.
{"formula": "RuGa", "space_group": "Pm-3m", "property": "relaxed structure and formation energy", "method": {"name": "r²SCAN", "program": "dft", "known_error": "On alloys and other crystals with few anions or none in our tests, it missed measured formation enthalpies by 0.05 eV per atom and volumes by 1.5% on average."}, "notes": ["A learned potential took the relaxation's first steps, and DFT finished it. No distortion of lower symmetry was looked for, except any that an order of spins or orbitals brings, so the crystal may be unstable against one.", "The hull is built from a list of measured and predicted phases of these elements, in the same method. Most of those were relaxed by a learned potential and then loosely by DFT, which in a few left the potential's cell as it was.", "In our tests the cohesive energies of 22 transition metals missed by 0.4 eV per atom on average, and a compound carries its elements' errors in proportion.", "The states at the Fermi level are averaged over about 0.1 eV.", "The formation energy is relative to hcp Ru and α-Ga."], "values": {"formation_energy_eV_per_atom": -0.325, "energy_above_hull_meV_per_atom": 5, "cohesive_energy_eV_per_atom": 4.89, "band_gap_eV": 0.0, "states_at_fermi_level_per_eV_per_atom": 0.88, "unenhanced_sommerfeld_coefficient_mJ_per_K2_per_mol_of_atoms": 2.07, "density_g_per_cm3": 10.52, "volume_Å3_per_atom": 13.48, "magnetic_order": "none", "list_of_orders": [{"order": "parallel spins (0.2 μB on Ru)", "energy_meV_per_magnetic_atom": -1.0}, {"order": "no moments", "energy_meV_per_magnetic_atom": 0}], "dimensions_of_bonding": 3, "is_polar": false, "nearest_neighbours_Å": {"Ru–Ga": 2.6}, "neighbours": {"Ru": "8 Ga at 2.60 Å and 6 Ru at 3.00 Å", "Ga": "8 Ru at 2.60 Å and 6 Ga at 3.00 Å"}, "lowest_mixture_of_other_formulas": [{"formula": "RuGa2", "space_group": "Fddd", "share_of_atoms": 0.75, "formation_energy_eV_per_atom": -0.439, "structure_is_from": "the Materials Project"}, {"formula": "Ru", "share_of_atoms": 0.25}], "energy_above_that_mixture_meV_per_atom": 5}, "measured": ["Measured at an unlisted temperature: a = 3.010 Å (Monatshefte für Chemie 94, 838, 1963; COD 1523920). The relaxed volume is 1.2% smaller.", "The measured enthalpy of formation is −0.367 ± 0.024 eV per atom, by direct synthesis calorimetry, taken here to be of the form with space group Pm-3m (Meschel and Kleppa, Journal of Alloys and Compounds, 2000).", "A measured enthalpy of formation is usually for about 298 K, and from the elements in their standard states. It includes zero-point motion and the heat that the compound and its elements take up from 0 K, which a calculated formation energy leaves out.", "Measured: formation enthalpy -70.8 kJ/mol (powder, high-temperature direct synthesis calorimetry).", "Measured: formation enthalpy -70.8 kJ/mol (give or take 0.024, by direct synthesis calorimetry).", "Measured: volume 13.64 Å³/atom (diffraction)."], "structure": {"cell": {"a": 2.998}, "sites": [["Ru", "1a", 0, 0, 0], ["Ga", "1b", 0.5, 0.5, 0.5]], "relaxed_in": "r²SCAN", "before_relaxation": {"source": "a measured one from the Crystallography Open Database", "space_group": "Pm-3m", "cell": {"a": 3.01}, "sites": [["Ru", "1a", 0, 0, 0], ["Ga", "1b", 0.5, 0.5, 0.5]]}}, "notes_on_the_results": {"notes": ["Learned potentials relaxed some other structures of this formula and put them higher, and DFT didn't calculate them, so one may still be lower. The nearest are in space groups P-6m2 and R-3m, and are estimated to lie about 55 and 130 meV per atom higher.", "The relaxed crystal is itself among the listed phases, one from the Materials Project, and the Materials Project or the COD lists a sample in its space group.", "This is the lowest state found from five collinear starts. The list's distances and energies, per Ru, are from rougher runs with fewer k-points, on the structure relaxed from parallel spins. With the two compared states relaxed and with the full k-points, none of them keeps its moments."]}, "run_times": {"relaxation_and_ground_state": ["r²SCAN single point, 8 runs: from 2 s (2 atoms, 2,048 k-points, light settings) to 35 s (4 atoms, 1,024 k-points, spin-polarised, light settings) on 4 vCPUs, summing to 84 s.", "r²SCAN relaxation, 4 runs (2 atoms): from 6 s (3,456 k-points, 3 steps) to 70 s (8,788 k-points, spin-polarised, 4 steps) on 4 vCPUs (Intel Xeon), summing to 2.5 min.", "r²SCAN single point with band energies (2 atoms, 1,458 k-points, bands at 288 k-points): 4 s on 4 vCPUs (Intel Xeon).", "Together these used 16 vCPU-minutes."]}}